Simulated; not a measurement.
{"formula": "CsZnVCl6", "space_group": "C2", "property": "refractive index and optical absorption", "method": {"name": "r²SCAN+U+rVV10 by independent particles, moved to HSE06's gap, without excitons, local fields, phonons or spin–orbit coupling", "program": "dft", "known_error": "We have no test on magnets, and in our tests on 54 other crystals with direct gaps over 1.2 eV, it missed the refractive index measured below the gap by 3% on average."}, "notes": ["In a magnet one shift for all transitions is crude, and those within an ion's own shell, which colour many such crystals, are missing.", "The onsets share the error of HSE06's gap. In our tests on 44 magnetic insulators of 3d metals, HSE06 missed the measured gap, mostly an edge of absorption, by 0.7 eV on average, and was usually too wide.", "The remaining notes are on the crystal's structure and ground state.", "In our tests on five chlorides and bromides, the gap in r²SCAN with a U was up to 1.5 eV too narrow.", "r²SCAN+U+rVV10 can choose the wrong magnetic order, or give one to a crystal that really has none.", "With a U, an order of the d orbitals can distort a crystal far more than it really does."], "caution": "Some of these results are doubtful; see the notes after them.", "values": {"refractive_index_at_long_wavelengths": 1.72, "electronic_permittivity": 2.95, "refractive_index_at_589_nm": 1.75, "refractive_index_at_589_nm_by_polarisation": {"at 30° from c": 1.73, "at 32° from a": 1.76, "at 7° from b": 1.76}, "birefringence_at_long_wavelengths": 0.025, "birefringence_at_589_nm": 0.032, "abbe_number": 28, "onset_of_direct_absorption_at_1_per_μm_eV": 3.13, "onset_above_band_gap_eV": 0.11, "onset_of_direct_absorption_at_10_per_μm_eV": 4.64, "direct_absorption_at_589_nm_per_μm": 0, "efficiency_of_an_ideal_solar_cell_0.5_μm_thick_by_direct_absorption_percent": 1.0}, "structure": {"cell": {"a": 6.295, "b": 10.832, "c": 7.776, "beta": 90.59}, "sites": [["Cs", "2a", 0, 0, 0], ["Zn", "2b", 0, 0.3309, 0.5], ["V", "2b", 0, 0.6671, 0.5], ["Cl", "4c", 0.1252, 0.5015, 0.6798], ["Cl", "4c", 0.1786, 0.8114, 0.6786], ["Cl", "4c", 0.1883, 0.1801, 0.6759]], "relaxed_in": "r²SCAN+U+rVV10 (U = 1 eV on V)", "starting_structure": "a calculated one from the Alexandria database"}, "ground_state": {"method": "r²SCAN+U+rVV10", "program": "dft", "energy_above_hull_meV_per_atom": 46, "magnetic_order": "antiferromagnetic"}, "notes_on_the_results": {"notes": ["Every transition is moved up by 1.44 eV, which makes the least direct gap 3.04 eV, as in HSE06. That is also its band gap, to within 0.02 eV.", "The transition across r²SCAN+U+rVV10's least direct gap is forbidden or nearly so: its Kane energy 2|p|²/m is under 0.01 eV. No transition at that point up to 3.0 eV higher has a mean Kane energy of 1 eV.", "Some polarisation reaches 1 per μm at 3.09 eV, but from 3.35 to 3.87 eV none does, and only at 4.23 eV do they all. The first polarisation lies at 25° from b and the last at 16° from c, 74° apart. In between, the strongest absorption falls back to 0.00 per μm, at 3.50 eV.", "Up to 10 eV, the mean ε₂, smoothed by 0.1 eV, has peaks of 0.68 at 4.6 eV, 2.6 at 7.0 eV and 2.3 at 8.4 eV.", "The mean indices, the absorption, its onsets and the efficiency are from n and k averaged over the three principal polarisations, whose permittivities are the eigenvalues of the complex tensor. The electronic permittivity is the mean of those eigenvalues in the static limit, and so needn't be the mean index squared.", "Sunlight (AM1.5G) offers 1.7 mA/cm² above the band gap of 3.03 eV, of which a film 500 nm thick on a mirror, with no reflection at its front, absorbs 0.4. With only the radiative loss of a perfect absorber with that gap, a film's efficiency would be 1.0%.", "A weaker band lies below the main absorption, and the onset at 1 per μm may be either's.", "The remaining notes are on the crystal's structure and ground state.", "The crystal's relaxation began in space group P312 with 9 atoms in the primitive cell, and didn't keep that symmetry."]}, "run_times": {"this_property": ["HSE06 single point with band energies (18 atoms, 18 k-points, bands at 6 k-points, spin-polarised): 85 s on 32 vCPUs (Intel Xeon).", "r²SCAN+U+rVV10 single point with independent-particle optics (18 atoms, 72 k-points, 36-point k-mesh for the optics, 180 bands, k·p interpolation between the k-points, spin-polarised): 2.1 min on 16 vCPUs (Intel Xeon).", "r²SCAN+U+rVV10 single point with independent-particle optics (18 atoms, 72 k-points, 1 k-point for the optics, 44 empty bands, spin-polarised): 3.1 min on 16 vCPUs (Intel Xeon).", "Together these used 2.2 vCPU-hours."]}}